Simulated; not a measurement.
{"formula": "Ta4W", "space_group": "I4/m", "property": "plasma frequency and Fermi velocity", "method": {"name": "r²SCAN", "program": "The DFT code and BoltzTraP2 26.3.1", "known_error": "In our tests on 28 metals, its plasma frequencies missed the measured ones by 13% in the median and were mostly too high, most of all in the magnets Fe and FeSn, at 1.7 and 2.6 times the measured."}, "notes": ["BoltzTraP2 interpolated the bands from 2256 irreducible k-points. The sums over the Fermi surface are at 300 K, without spin–orbit coupling. The plasma frequency is Drude's, unscreened. All electrons are taken to have one mean free path λ, which isn't calculated. Correlations that make electrons heavier are left out."], "values": {"plasma_frequency_eV": 6.48, "rms_fermi_velocity_1e5_m_per_s": 5.3, "resistivity_times_mean_free_path_1e-16_ohm_m2": 6.47, "lowest_plasma_frequency_eV": 5.94, "highest_plasma_frequency_eV": 7.44, "resistivity_times_mean_free_path_along_best_axis_1e-16_ohm_m2": 4.81, "resistivity_times_mean_free_path_along_worst_axis_1e-16_ohm_m2": 7.81}, "structure": {"cell": {"a": 7.349, "c": 3.255}, "sites": [["Ta", "8h", 0.2077, 0.406, 0], ["W", "2a", 0, 0, 0]], "relaxed_in": "r²SCAN", "starting_structure": "a calculated one from the Alexandria database"}, "ground_state": {"method": "r²SCAN", "program": "dft", "energy_above_hull_meV_per_atom": 1, "magnetic_order": "none"}, "notes_on_the_results": {"notes": ["The plasma frequency is 5.94 eV in the ab plane and 7.44 along c, with a root mean square of 6.48.", "The resistivity times λ is 7.81 × 10⁻¹⁶ Ω m² in the ab plane and 4.81 along c, with a harmonic mean of 6.47."]}, "run_times": {"this_property": ["r²SCAN single point with band energies, 5 runs (5 atoms, 648 k-points): from 10 s (bands at 143 k-points) to 14 s (bands at 320 k-points) on 4 vCPUs (AMD EPYC), summing to 65 s.", "r²SCAN single point with band energies, 2 runs (5 atoms, 648 k-points): 11 s (bands at 860 k-points) and 16 s (bands at 2,256 k-points) on 16 vCPUs (AMD EPYC).", "BoltzTraP2, band interpolation and Boltzmann transport, 4 runs (5 atoms, 7 bands): from 6 s (143 irreducible k-points) to 25 s (2,256 irreducible k-points) on 4 vCPUs (AMD EPYC), summing to 49 s.", "Together these used 15 vCPU-minutes."]}}